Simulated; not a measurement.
{"formula": "CaMgSi", "space_group": "P4/nmm", "property": "spin–orbit splittings at the band edges", "method": {"name": "r²SCAN with spin–orbit coupling", "program": "dft", "known_error": "In our tests on 11 semiconductors with no atom heavier than tellurium, r²SCAN's split-off energies were typically 5% under the measured ones (in Carrier and Wei, arXiv:cond-mat/0403409), while its gaps are usually too narrow, and its spin splittings have had only one test against measurement (Sakano et al., arXiv:1205.3005)."}, "notes": ["The bands, and so the gap, were made self-consistent with spin–orbit coupling, with no atom moved.", "The crystal has an inversion, which with time reversal keeps every level twofold, so no band's spins are split."], "caution": "The crystal's structure or ground state is in some doubt; see the notes after the results.", "values": {"r²SCAN_gap_without_the_coupling_eV": 0.23, "r²SCAN_gap_with_the_coupling_eV": 0.22, "valence_top_at": "Z", "conduction_bottom_at": "Γ", "valence_spin_splitting_meV": 0, "valence_spin_splitting_coefficient_α_eV_Å": 0, "conduction_spin_splitting_meV": 0, "conduction_spin_splitting_coefficient_α_eV_Å": 0}, "measured": ["Measured on CaMgSi (Pnma): band gap 0.26 eV (photoemission)."], "structure": {"origin_choice": 2, "cell": {"a": 4.381, "c": 7.282}, "sites": [["Ca", "2c", 0.25, 0.25, 0.3455], ["Mg", "2a", 0.75, 0.25, 0], ["Si", "2c", 0.25, 0.25, 0.7692]], "relaxed_in": "r²SCAN", "starting_structure": "a calculated one from the Alexandria database"}, "ground_state": {"method": "r²SCAN", "program": "dft", "energy_above_hull_meV_per_atom": 25, "magnetic_order": "none"}, "notes_on_the_results": {"notes": ["Without the coupling, neither edge is a threefold level that lies clear of the other bands, so no split-off energy is given.", "The remaining notes are on the crystal's structure and ground state.", "The crystal lies 25 meV per atom above another structure of this formula, a measured one (COD 4000954) in space group Pnma.", "In r²SCAN, a gap as narrow as this crystal's is often half the real one, or less."]}, "run_times": {"this_property": ["r²SCAN+SOC single point with band energies (6 atoms, 100 k-points, with a search for the band edges over many further k-points): 7 s on 16 vCPUs (Intel Xeon)."]}}